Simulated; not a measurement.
{"formula": "La4SnBiN", "space_group": "Cmcm", "property": "Mössbauer parameters", "of": {"nucleus": "119Sn"}, "method": {"name": "r²SCAN+rVV10", "program": "dft", "known_error": "In our tests its isomer shifts missed 27 measured ones by 0.12 mm/s on average, and its splittings were typically a quarter off, and too large for tin(II)."}, "notes": ["The parameters are for atoms at rest. Velocities are for the γ ray of 23.87 keV. The splitting has the sign of eQVzz, for the excited level's tabulated quadrupole moment Q of −132 mb (Stone, IAEA, INDC(NDS)-0833, 2021).", "The hyperfine field rests on the calculated magnetic order, leaves out its orbital and dipolar parts, and isn't given as a value. At Sb in Pd₂MnSb it was 15% too large (Phys. Rev. C 13, OSTI 7362589).", "The isomer shift is against CaSnO₃ or SnO₂, from the density at the nucleus by a straight line that is fitted to the measured shifts of 27 sites. How well it ranks similar crystals hasn't been tested.", "Spin–orbit coupling is left out, which can move the gradients at and beside Sn and Bi. In our tests it moved some heavy elements' by next to nothing, and Bi's in Bi₂Se₃ by over half.", "The gradients are those of the magnetic state, whose order, uneven filling of the orbitals or slight distortion can give a site a gradient or an asymmetry that the structure's symmetry forbids.", "The remaining notes are on the crystal's structure and ground state.", "r²SCAN+rVV10 can give a metal moments that are too large, or that the real one lacks, and can choose the wrong order."], "structure": {"cell": {"a": 6.897, "b": 17.839, "c": 6.869}, "sites": [["La", "4c", 0, 0.0709, 0.25], ["La", "4c", 0, 0.4145, 0.25], ["La", "8d", 0.25, 0.25, 0], ["Sn", "4c", 0, 0.8884, 0.25], ["Bi", "4c", 0, 0.6087, 0.25], ["N", "4c", 0, 0.2798, 0.25]], "relaxed_in": "r²SCAN+rVV10", "starting_structure": "a calculated one from the Alexandria database"}, "values": {"sites": {"Sn": {"isomer_shift_mm_per_s": 1.82, "quadrupole_splitting_mm_per_s": 0.34, "Vzz_1e21_V_per_m2": -3.83, "asymmetry": 0.68, "Vzz_axis": "along b (towards a neighbouring La)", "contact_hyperfine_field_T": null}}}, "ground_state": {"method": "r²SCAN+rVV10", "program": "dft", "energy_above_hull_meV_per_atom": 63, "magnetic_order": "ferromagnetic"}, "notes_on_the_results": {"notes": ["At Sn the calculation gives a contact hyperfine field of −6.8 T, counted as positive along the crystal's net spin moment.", "By Löwdin's projections, Sn's valence shell holds 1.39 s and 3.24 p electrons, of which the p orbital along the axis of Vzz holds 1.08 electrons, and the two across it 1.08 each on average. These counts move charge from anions to cations, so they compare only between sites with like neighbours, and to about 0.03 electron. In our tests an imbalance of under 0.2 electron followed the gradient poorly. In a few test crystals an s electron was worth about +3.6 mm/s of shift, and a p electron −0.4."]}, "run_times": {"this_property": ["r²SCAN+rVV10 single point with electric field gradients, 2 runs (14 atoms, spin-polarised): 1.7 min (200 k-points) and 1.8 min (480 k-points) on 16 vCPUs.", "r²SCAN+rVV10 single point (14 atoms, 200 k-points, spin-polarised): 70 s on 16 vCPUs (AMD EPYC).", "Together these used 74 vCPU-minutes."]}}